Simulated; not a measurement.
{"formula": "SiS2", "space_group": "P2_1/c", "property": "electronic permittivity and Born charges", "method": {"name": "HSE06 perturbation theory, with the ions held, on the structure from r²SCAN", "program": "dft", "known_error": "In our tests of HSE06 on 19 crystals without moments, the electronic permittivity was typically 2% from the measured one, and at worst 35% too low."}, "notes": ["Those differ slightly, which adds to the error of any difference between the runs, and can by itself fail a check.", "The indices and the reflectance, at normal incidence, hold well below the gap and above the vibrations, and the polarisability is by Clausius and Mossotti's relation. A single permittivity is a mean over directions, and the single index and the reflectance follow from the mean electronic permittivity. The principal indices are listed lowest first, and the birefringence is their spread.", "Tensors have x along a and y in the plane of a and b, and a Born tensor is that of the atom at its site's listed position, with a row for each direction of the field. An element's sites are numbered in the structure's order.", "The structure's stability wasn't tested in HSE06.", "The remaining notes are on the crystal's structure and ground state.", "The gap in r²SCAN is typically 20 to 30% too narrow, by our tests."], "caution": "Some of these results are doubtful; see the notes after them.", "structure": {"cell": {"a": 7.39, "b": 7.52, "c": 15.081, "beta": 101.89}, "sites": [["Si", "4e", 0.0591, 0.1406, 0.3365], ["Si", "4e", 0.1966, 0.1294, 0.6645], ["Si", "4e", 0.3653, 0.1295, 0.0009], ["S", "4e", 0.0863, 0.611, 0.9036], ["S", "4e", 0.0894, 0.1276, 0.921], ["S", "4e", 0.2242, 0.6228, 0.2308], ["S", "4e", 0.2554, 0.1409, 0.2495], ["S", "4e", 0.4054, 0.1372, 0.5843], ["S", "4e", 0.4143, 0.6184, 0.5713]], "relaxed_in": "r²SCAN", "starting_structure": "a calculated one from the Materials Project"}, "values": {"electronic_permittivity": 4.32, "refractive_index": 2.08, "principal_refractive_indices": [2.019, 2.1, 2.115], "birefringence": 0.097, "reflectance_below_the_gap": 0.123, "electronic_polarisability_Å3_per_formula_unit": 8.57, "electronic_permittivity_tensor": [[4.32, 0, -0.19], [0, 4.41, 0], [-0.19, 0, 4.23]], "born_charges_e": [{"site": "Si1", "mean": 2.49, "tensor": [[2.24, 1.06, -0.04], [1.15, 2.8, 0.08], [-0.83, 0.84, 2.42]]}, {"site": "Si2", "mean": 2.55, "tensor": [[2.59, 0.36, -0.65], [1.18, 2.71, 0.15], [-0.71, 0.81, 2.35]]}, {"site": "Si3", "mean": 2.56, "tensor": [[2.72, -1.33, 0.05], [-1.2, 2.65, 0.21], [0.79, 0.79, 2.31]]}, {"site": "S1", "mean": -1.09, "tensor": [[-1.18, 0.52, -0.17], [0.63, -1.4, -0.16], [-0.01, 0.02, -0.7]]}, {"site": "S2", "mean": -1.37, "tensor": [[-1.19, 0.45, -0.58], [0.49, -1.24, 0.56], [-0.62, 0.67, -1.68]]}, {"site": "S3", "mean": -1.1, "tensor": [[-1.22, 0.48, -0.18], [0.61, -1.45, -0.15], [-0.04, 0.03, -0.62]]}, {"site": "S4", "mean": -1.42, "tensor": [[-1.12, -0.22, 0.55], [-0.19, -1.4, 0.6], [0.74, 0.59, -1.76]]}, {"site": "S5", "mean": -1.45, "tensor": [[-1.4, -0.48, 0.79], [-0.52, -1.31, 0.59], [0.63, 0.63, -1.64]]}, {"site": "S6", "mean": -1.16, "tensor": [[-1.43, -0.76, 0.23], [-0.72, -1.37, -0.17], [0.06, 0.01, -0.68]]}]}, "ground_state": {"method": "r²SCAN", "program": "dft", "energy_above_hull_meV_per_atom": 18, "magnetic_order": "none"}, "notes_on_the_results": {"notes": ["The field's k-mesh was a little too coarse. So HSE06's response is corrected by two thirds of the change that r²SCAN shows from that mesh to a converged one, since HSE06's electronic permittivity changed by about that share in our tests. Uncorrected, the mean electronic permittivity is 4.23.", "The remaining notes are on the crystal's structure and ground state.", "The crystal lies 18 meV per atom above another structure of this formula, one built by analogy with a form of GeS₂, in space group P2_1/c too, whose strongest bonds, judged by their lengths, form layers.", "Another structure of this formula, a measured one (COD 1010272) in space group Ibam, whose strongest bonds, judged by their lengths, form chains, lies 16 meV per atom below the crystal."]}, "run_times": {"this_property": ["HSE06 single point (36 atoms, 4 k-points): 24 s on 16 vCPUs (AMD EPYC).", "HSE06 DFPT permittivity and Born charges with their ground state (36 atoms, 4 k-points): 6.6 min on 32 vCPUs (AMD EPYC).", "r²SCAN DFPT permittivity and Born charges with their ground state (36 atoms, 4 k-points): 79 s on 16 vCPUs (AMD EPYC).", "r²SCAN DFPT permittivity and Born charges with their ground state (36 atoms, 12 k-points, further k-points of its own for the field's response): 52 s on 16 vCPUs (AMD EPYC).", "Together these used 4.2 vCPU-hours."]}}